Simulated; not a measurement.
{"formula": "FrTi3F9", "space_group": "C2/m", "property": "orbital make-up of the electronic states", "method": {"name": "r²SCAN+U (U = 1.4 eV on Ti), with Löwdin's projections of the states", "program": "our DFT code", "known_error": "In our tests on eleven compounds of Cr to Ni, VASP's U, which acts on other orbitals than our DFT code's, gave the d states 1 to 9 points more of the valence edge, in one made the lowest empty state another band's, and moved the d states' centre up by up to 0.4 eV and the anion's p down by up to 0.6 in the five where those were compared, while another choice of orbitals often changes a share by 10 to 60% of itself."}, "notes": ["Our DFT code projects the states on free atoms' orbitals, made orthogonal by Löwdin's method, and our own script averages over energy, so counts and shares are approximate.", "A shell's centre is the mean energy of the middle 80% of its filled states, over all its element's atoms, and its marks are the means around their 10% and 90% points. Its count includes its share of the bonds, so a formally empty shell has one too.", "What a shell has below the lowest energy that is counted, as in the 2s bands of N, O and F, is left out, so its count can be short.", "Energies are from the Fermi level, and states are counted down to −12 eV. A shell may have gaps between its marks, so its centre is a mean and needn't be a level. Weight in a distant band can pull a mark far out, and the centre too.", "The U lowers the filled states of the shell that it acts on and raises the empty ones, so these figures depend on its size.", "Densities of states are of both spins, and are converged to about 5%, except beside narrow peaks and in dips. Those at the Fermi level are averaged over about 0.1 eV, so beside a steep edge they take in its tail.", "The empty d shell of Fr isn't projected on, though those of Ca, Sr and Ba are. So the other atoms' figures take in part of that weight, and can read up to about a fifth higher than they would beside one of those three.", "The rest of the states lies in shells that aren't named, such as most elements' outer s, or in no orbital, as between the atoms. Most metals' empty p shells aren't projected on, so their neighbours' counts and shares take in part of that weight.", "The values leave out spin–orbit coupling.", "The remaining notes are on the crystal's structure and ground state.", "Nearly all the compounds of Fr from which the hull is built are copies of like elements' compounds, so a missing competing phase is likelier than usual.", "r²SCAN+U can choose the wrong magnetic order, or give one to a crystal that really has none.", "A U can give moments to a compound with one d electron that really has none, as it does the metal SrVO₃, and VO₂, whose ions really pair.", "With a U, an order of the d orbitals can distort a crystal far more than it really does."], "caution": "The crystal's structure or ground state is in some doubt; see the notes after the results.", "structure": {"cell": {"a": 7.734, "b": 13.357, "c": 3.971, "beta": 90.89}, "sites": [["Fr", "2a", 0, 0, 0], ["Ti", "2d", 0, 0.5, 0.5], ["Ti", "4f", 0.25, 0.25, 0.5], ["F", "2b", 0, 0.5, 0], ["F", "4e", 0.25, 0.25, 0], ["F", "4h", 0, 0.204, 0.5], ["F", "8j", 0.1987, 0.3985, 0.506]], "relaxed_in": "r²SCAN+U (U = 1.4 eV on Ti)", "starting_structure": "a guess, made by putting other elements into another crystal's structure, with its cell estimated from like compounds, by learned potentials and a fit to DFT's volumes"}, "values": {"filled_shells": {"Ti 3d": {"electrons_per_atom": 2.1, "centre_eV": -3.82, "lower_mark_eV": -8.7, "upper_mark_eV": -0.4}, "F 2p": {"electrons_per_atom": 5.6, "centre_eV": -7.4, "lower_mark_eV": -8.8, "upper_mark_eV": -6.4}}, "states_at_the_fermi_level_per_eV_per_atom": 0.23, "mean_states_per_eV_per_atom_in_ranges_from_the_fermi_level": {"−1.5 to 0 eV": 0.2, "−0.3 to 0 eV": 0.18, "0 to 0.3 eV": 0.26, "0 to 1.5 eV": 0.26}, "shares_at_the_fermi_level_percent": {"Ti 3d": 92, "F 2p": 7, "the rest": 1}, "states_at_the_fermi_level_per_eV_per_atom_of_its_element": {"Ti 3d": 0.93, "F 2p": 0.024}}, "ground_state": {"method": "r²SCAN+U", "program": "our DFT code", "energy_above_hull_meV_per_atom": 0, "magnetic_order": "ferromagnetic", "kind_of_order_is_decided_in_this_method": false}, "notes_on_the_results": {"notes": ["Within 1.5 eV of the Fermi level the density of states, per eV and atom and averaged over about 0.1 eV, is highest (0.50) at −1.40 eV. It stays above half of that from −1.53 to −0.98 eV, which reaches beyond those 1.5 eV. Unaveraged, it is under 0.002, as in a gap or a very light band, from about −0.88 to −0.63 eV.", "The remaining notes are on the crystal's structure and ground state.", "The crystal's relaxation began in space group P6/mmm with 13 atoms in the primitive cell, and didn't keep that symmetry.", "The magnetic order is undecided, since the lowest states are too close to rank with confidence.", "The electrons with a U may settle in several states, and this is the lowest that a search found in this cell.", "The crystal comes out as a metal with its U, which suits insulators: a U favours moments, and an order of charges or orbitals that would open a gap can be missed."]}, "run_times": {"this_property": ["Our DFT code, r²SCAN+U single point with density of states (13 atoms, 324 k-points, 1,700-point k-mesh for the density of states, spin-polarised): 1.8 min on 16 vCPUs (Intel Xeon)."]}}